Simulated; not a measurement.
{"formula": "TaPt8Ga2", "space_group": "C2/m", "property": "plasma frequency and Fermi velocity", "method": {"name": "r²SCAN", "program": "The DFT code and BoltzTraP2 26.3.1", "known_error": "In our tests on 28 metals, its plasma frequencies missed the measured ones by 13% in the median and were mostly too high, most of all in the magnets Fe and FeSn, at 1.7 and 2.6 times the measured."}, "notes": ["BoltzTraP2 interpolated the bands from 2646 irreducible k-points. The sums over the Fermi surface are at 300 K, without spin–orbit coupling. The plasma frequency is Drude's, unscreened. All electrons are taken to have one mean free path λ, which isn't calculated. Correlations that make electrons heavier are left out."], "structure": {"cell": {"a": 14.097, "b": 4.023, "c": 6.376, "beta": 111.24}, "sites": [["Ta", "2a", 0, 0, 0], ["Pt", "4i", 0.1082, 0, 0.457], ["Pt", "4i", 0.1787, 0, 0.9329], ["Pt", "4i", 0.3555, 0, 0.802], ["Pt", "4i", 0.4605, 0, 0.2715], ["Ga", "4i", 0.2881, 0, 0.3473]], "relaxed_in": "r²SCAN", "starting_structure": "a calculated one from the Alexandria database"}, "values": {"plasma_frequency_eV": 3.07, "rms_fermi_velocity_1e5_m_per_s": 2.84, "resistivity_times_mean_free_path_1e-16_ohm_m2": 16.7, "lowest_plasma_frequency_eV": 2.81, "highest_plasma_frequency_eV": 3.25, "resistivity_times_mean_free_path_along_best_axis_1e-16_ohm_m2": 14.8, "resistivity_times_mean_free_path_along_worst_axis_1e-16_ohm_m2": 20.7}, "ground_state": {"method": "r²SCAN", "program": "dft", "energy_above_hull_meV_per_atom": 75, "magnetic_order": "none"}, "notes_on_the_results": {"notes": ["The plasma frequency is 3.25 eV at 10° from c, 3.13 along b and 2.81 at 10° from the normal to the bc plane, with a root mean square of 3.07. On their own k-mesh, these sums have 0.69 states per eV and atom at the Fermi level.", "The resistivity times λ is 14.8 × 10⁻¹⁶ Ω m² along b, 15.7 at 14° from c and 20.7 at 14° from the normal to the bc plane, with a harmonic mean of 16.7."]}, "run_times": {"this_property": ["r²SCAN single point with band energies, 9 runs (11 atoms, 288 k-points): from 12 s (bands at 320 k-points) to 41 s (bands at 882 k-points) on 16 vCPUs, summing to 3.7 min.", "BoltzTraP2, band interpolation and Boltzmann transport, 4 runs (11 atoms, 6 bands): from 3 s (121 irreducible k-points) to 39 s (2,646 irreducible k-points) on 4 vCPUs (AMD EPYC), summing to 53 s.", "Together these used 62 vCPU-minutes."]}}